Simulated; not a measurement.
{"formula": "Fe7Ga", "space_group": "I4/mmm", "property": "orbital make-up of the electronic states", "method": {"name": "r²SCAN, with Löwdin's projections of the states", "program": "our DFT code", "known_error": "In our tests on 61 crystals, our DFT code and VASP agreed within 0.05 eV on a centre and 1 point on a share nine times in ten, but another choice of orbitals often changes a share by 10 to 60% of itself, and typically moves a centre by 0.1 eV, or by 0.3 for an early metal's d and 0.7 for a metal's p."}, "notes": ["Our DFT code projects the states on free atoms' orbitals, made orthogonal by Löwdin's method, and our own script averages over energy, so counts and shares are approximate.", "A shell's centre is the mean energy of the middle 80% of its filled states, over all its element's atoms, and its marks are the means around their 10% and 90% points. Its count includes its share of the bonds, so a formally empty shell has one too.", "Energies are from the Fermi level, and states are counted down to −12 eV, or −17 for Ga 4s and Ga 4p. A shell may have gaps between its marks, so its centre is a mean and needn't be a level. Weight in a distant band can pull a mark far out, and the centre too.", "Densities of states are of both spins, and are converged to about 5%, except beside narrow peaks and in dips. Those at the Fermi level are averaged over about 0.1 eV, so beside a steep edge they take in its tail.", "The rest of the states lies in shells that aren't named, such as most elements' outer s, or in no orbital, as between the atoms. Most metals' empty p shells aren't projected on, so their neighbours' counts and shares take in part of that weight.", "The remaining notes are on the crystal's structure and ground state.", "r²SCAN puts the magnetic metals Cr, Fe and Co too low in energy beside many of their compounds, so one that has been made can seem unstable, most of all where that element is among its competing phases.", "r²SCAN can give a metal moments that are too large, or that the real one lacks, and can choose the wrong order."], "values": {"filled_shells": {"Fe 3d": {"electrons_per_atom": 6.8, "centre_eV": -2.41, "lower_mark_eV": -4.5, "upper_mark_eV": -0.8}, "Ga 4s": {"electrons_per_atom": 1.3, "centre_eV": -7.62, "lower_mark_eV": -9.5, "upper_mark_eV": -3.0}, "Ga 4p": {"electrons_per_atom": 2.9, "centre_eV": -3.83, "lower_mark_eV": -6.4, "upper_mark_eV": -1.1}}, "states_at_the_fermi_level_per_eV_per_atom": 0.53, "mean_states_per_eV_per_atom_in_ranges_from_the_fermi_level": {"−1.5 to 0 eV": 1.23, "−0.3 to 0 eV": 0.64, "0 to 0.3 eV": 0.39, "0 to 1.5 eV": 0.49}, "shares_at_the_fermi_level_percent": {"Fe 3d": 83, "Ga 4p": 5, "Ga 4s": 1, "the rest": 11}, "states_at_the_fermi_level_per_eV_per_atom_of_its_element": {"Fe 3d": 0.5, "Ga 4s": 0.044, "Ga 4p": 0.23}}, "structure": {"cell": {"a": 4.062, "c": 11.517}, "sites": [["Fe", "2a", 0, 0, 0], ["Fe", "4e", 0, 0, 0.2511], ["Fe", "8g", 0, 0.5, 0.1282], ["Ga", "2b", 0, 0, 0.5]], "relaxed_in": "r²SCAN", "starting_structure": "a calculated one from the Alexandria database"}, "ground_state": {"method": "r²SCAN", "program": "our DFT code", "energy_above_hull_meV_per_atom": 3, "magnetic_order": "ferromagnetic"}, "notes_on_the_results": {"notes": ["Within 1.5 eV of the Fermi level the density of states, per eV and atom and averaged over about 0.1 eV, is highest (1.90) at −0.95 eV. Within 1.5 eV of the Fermi level it is lowest (0.28) at +1.20 eV."]}, "run_times": {"this_property": ["Our DFT code, r²SCAN single point with density of states (8 atoms, 9×9×9 k-mesh, 17×17×17 k-mesh for the density of states, spin-polarised): 26 s on 16 vCPUs (AMD EPYC)."]}}